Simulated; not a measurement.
{"formula": "LaCoF7", "space_group": "P2_1/c", "property": "electric field gradients and quadrupole couplings", "method": {"name": "r²SCAN+U (U = 2.3 eV on Co)", "program": "dft", "known_error": "In our tests on 74 crystals, none a known magnet or with a U, 83 quadrupole couplings lay typically 10% from the measured ones, but small ones can be far off, and in four salts with nearly degenerate d orbitals Fe's Mössbauer splittings were mostly 1.6 to 3 times too large."}, "notes": ["The gradients are for atoms at rest. Vzz is the tensor's principal value of largest size. A coupling is the size of eQVzz/h, for the isotope's tabulated quadrupole moment Q (Stone, IAEA, INDC(NDS)-0833, 2021). A site's number counts its element's sites in the structure's order.", "The gradients are those of the magnetic state, whose order, uneven filling of the orbitals or slight distortion can give a site a gradient or an asymmetry that the structure's symmetry forbids. Where it makes a site's atoms differ, the largest is given. An NQR line leaves out the hyperfine field of that order, which would split it.", "The remaining notes are on the crystal's structure and ground state.", "In our tests on five chlorides and bromides, the gap in r²SCAN with a U was up to 1.5 eV too narrow. We have tested no fluoride, whose gap may be several eV too narrow.", "r²SCAN+U can choose the wrong magnetic order, or give one to a crystal that really has none."], "caution": "Some of these results are doubtful; see the notes after them.", "structure": {"cell": {"a": 9.088, "b": 5.31, "c": 12.185, "beta": 119.12}, "sites": [["La", "4e", 0.1911, 0.2363, 0.2614], ["Co", "4e", 0.2775, 0.7428, 0.0418], ["F", "4e", 0.041, 0.6392, 0.7223], ["F", "4e", 0.0536, 0.7368, 0.9552], ["F", "4e", 0.2702, 0.5678, 0.1646], ["F", "4e", 0.2706, 0.0248, 0.1183], ["F", "4e", 0.2863, 0.0412, 0.4667], ["F", "4e", 0.2896, 0.5801, 0.4221], ["F", "4e", 0.5014, 0.7364, 0.1318]], "relaxed_in": "r²SCAN+U (U = 2.3 eV on Co)", "starting_structure": "a guess, made by putting other elements into another crystal's structure, and relaxing or resizing it with learned potentials"}, "values": {"sites": {"La": {"Vzz_1e21_V_per_m2": -11.1, "asymmetry": 0.8, "isotope": "139La", "quadrupole_coupling_size_MHz": 55.2, "highest_NQR_line_MHz": 11.0}, "Co": {"Vzz_1e21_V_per_m2": 13.7, "asymmetry": 0.34, "Vzz_axis": "at 51° to its shortest bond (to F)", "isotope": "59Co", "quadrupole_coupling_size_MHz": 139, "highest_NQR_line_MHz": 29.4}, "F1": {"Vzz_1e21_V_per_m2": 3.78, "asymmetry": 0.75}, "F2": {"Vzz_1e21_V_per_m2": 19.3, "asymmetry": 0.13}, "F3": {"Vzz_1e21_V_per_m2": 19.1, "asymmetry": 0.16}, "F4": {"Vzz_1e21_V_per_m2": 19.4, "asymmetry": 0.16}, "F5": {"Vzz_1e21_V_per_m2": 19.0, "asymmetry": 0.08}, "F6": {"Vzz_1e21_V_per_m2": 19.8, "asymmetry": 0.08}, "F7": {"Vzz_1e21_V_per_m2": 19.6, "asymmetry": 0.18}}}, "ground_state": {"method": "r²SCAN+U", "program": "dft", "energy_above_hull_meV_per_atom": 0, "magnetic_order": "antiferromagnetic", "kind_of_order_is_decided_in_this_method": false}, "notes_on_the_results": {"notes": ["By Löwdin's projections, Co's d orbitals hold 6.79 electrons, and dxy + dx²−y² − (dxz + dyz)/2 − dz² is +0.42, with z along the axis of Vzz. These counts move charge from anions to cations, so they compare only between sites with like neighbours, and to about 0.03 electron. A positive imbalance makes Vzz more positive, but uneven p orbitals, which aren't counted, often outweigh it.", "Where the asymmetry is near 1, Vzz's sign and axis say little.", "The remaining notes are on the crystal's structure and ground state.", "The magnetic order is undecided, since the lowest states are too close to rank with confidence.", "The gap depends on the order: in r²SCAN+U and on the same k-points, another state, with a net moment of 0.5 μB per formula unit, has a gap that is 0.11 eV narrower.", "The electrons with a U may settle in several states, and this is the lowest that a search found in this cell."]}, "run_times": {"this_property": ["r²SCAN+U single point with electric field gradients (36 atoms, 72 k-points, spin-polarised): 3.3 min on 16 vCPUs (AMD EPYC).", "r²SCAN+U single point (36 atoms, 72 k-points, spin-polarised): 2.9 min on 16 vCPUs (AMD EPYC).", "Together these used 99 vCPU-minutes."]}}